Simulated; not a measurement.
{"property": "core-level binding energies and their shifts (XPS)", "surface": "α-cristobalite SiO₂(101) with 4.9 single silanols per nm²", "species": "What this step leaves on the surface.", "step": "Oxidant's insertion, on α-cristobalite SiO₂(101) with 4.9 single silanols per nm²: first InMe₃ binds at O–H and loses Me as CH₄; and in this step O₃ enters a C–H bond of the grafted group's Me", "equation": "O–InMe₂* + O₃ → O–InMe(CH₂–OOOH)*", "notation": "A star marks what is bound to the surface. The atoms before a grafted atom count the surface's hydrogens that its ligands have taken, and it may be bonded to more. Me is methyl.", "molecules": ["InMe₃, trimethylindium (TMIn)", "O₃, ozone"], "structure_from": "r²SCAN+rVV10 in our DFT code relaxed it, after a search with a learned potential. In that functional the step's energy is -2.36 eV, where a negative one is downhill. That doesn't show that the step occurs, and the product may have lower forms.", "series": ["Core levels after a step on several surfaces: first InMe₃ binds at X–H and loses Me as CH₄; and in this step O₃ enters a C–H bond of the grafted group's Me, changing the surface", "Core levels after a step on α-cristobalite SiO₂(101) with 4.9 single silanols per nm²: first MMe₃ binds at O–H and loses Me as CH₄; and in this step O₃ enters a C–H bond of the grafted group's Me, changing the central atom M"], "slab": "The slab was cut from the bulk crystal, with two sheets of tetrahedra. Its lowest layers are held at the bulk's places, and their cut bonds are capped with H. Its top was annealed with the learned potential PET-MAD-S 1.6, and r²SCAN+rVV10 then chose among several forms. Here its cell has 67 O, 32 Si, 21 H, In and 2 C in all, on 1.63 nm², which makes 0.61 of the added species per nm².", "definition": "A binding energy is the energy that takes one electron out of that atom's core shell, with the other electrons relaxed and the nuclei held, as in the main line of an X-ray photoelectron spectrum (XPS). It counts from the clean face's vacuum level, with the substrate's own lines held where they are on the clean face, as spectra are aligned in practice. A measured spectrum counts from the sample's Fermi level, and so lies several eV lower, so it's the distances between the lines here, the substrate's included, that compare with one. A shift is this line less the other, so that a positive one is a higher binding energy. Its initial-state part is the change in the depth of the shell's Kohn–Sham level without a hole, and its final-state part is the rest, which is negative where the hole is better screened. Satellites, multiplets and vibrations are left out.", "method": "Plane-wave PAW DFT in VASP 6.6.1, in r²SCAN, HSE06 and PBEsol, all on that one structure, with a cutoff of 450 eV, real-space projectors, Gaussian smearing of 0.05 eV, the Γ point, and the Coulomb kernel cut off across the vacuum. The PAW files are O, Si_GW, H, In_d and C. Each energy is the difference of two self-consistent total energies, with and without the hole (ΔSCF). The hole is spherical and has no spin, and the rest of the core is frozen. The runs have no spin. The electron leaves the slab. Our own classical correction turns the thin slab, with a hole in every cell, into a thick solid with one hole. It treats the hole as a charge in a layered dielectric (after Komsa and Pasquarello, Phys. Rev. Lett. 110, 095505, 2013), whose permittivity is the slab's own answer to a field in r²SCAN. With a hole the bands' fillings are held, with few or no empty bands, so VASP's warnings of too few bands and of their order are expected. The energy is minimised until a step gains under 3 meV, or for at most 16 steps (twice, if those still gain over 30), in PBEsol from the ground state's orbitals, and then in each other functional from the last one's. That aims at the state which grows out of the ground state, though where the hole pulls an empty level down, electrons can drift into it. Charges are Bader's, from critic2, and count the hole's own. They're only a rough guide to a shift, since a hole makes its atom's basin swell, and the border between two atoms of one element moves easily. So a species' gain of Bader electrons overstates what the hole draws from the slab, most of all where its atom is bonded to the surface. A bond here is a distance within about 0.4 Å of the sum of two covalent radii.", "scale": "The calculation gives only differences, so each functional is made to match one measured line of each element, which no shift depends on: In 3d5/2 at 443.9 eV from the Fermi level in indium (as given by the X-Ray Data Booklet), with HSE06 made to match r²SCAN on InMe3 gas instead; O 1s at 539.9 eV in H2O gas (as given by Ozaki et al., 2016); C 1s at 290.84 eV in CH4 gas (as given by Wang and Chong, 2025); Si 2p3/2 at 107.1 eV in SiH4 gas (our estimate from the 107.3 eV that Ozaki et al., 2016 give for Si 2p, which we take for the doublet's centre). ", "known_errors": "Our lab check was on OH, water and small molecules on oxides, half of them on TiO₂. r²SCAN missed 14 measured shifts between two lines of one element in one sample by 0.30 eV on average, or 11% of their mean size (HSE06 by 0.31 eV and PBEsol by 0.29 eV), and by 1.1 at most, and had the right sign in 14 of the 14 of 0.2 eV or more. It missed 4 distances between lines of unlike elements by 0.34 eV on average, or 0.16% (HSE06 by 0.26 eV and PBEsol by 0.53 eV), and by 0.5 at most. That met our own marks. It had no case like this one, with such a species on this sort of substrate, so these values' errors may be larger. The scale of In is set in a metallic crystal, and carries over to other materials less well. On such scales r²SCAN's binding energies of gases were off from measurements by -0.1 to +0.1 eV for Sn, -1.2 to -0.3 eV for Ti, -1.1 to -0.3 eV for Cr, +0.3 to +0.4 eV for Fe and +0.2 to +0.9 eV for Co (at most 0.3%), and no other element was tested. A distance between such a line and another element's has that error too, and shifts between like compounds should be surer. On the molecules by which we chose the PAW files, r²SCAN's shifts differed on average from those of all-electron PySCF, whose whole core relaxes, by 0.04 eV for In (2%; 3 molecules; 0.08 eV in the final-state part alone), 0.03 eV for O (2%; 8 molecules; 0.05 eV in the final-state part alone), 0.05 eV for C (1%; 10 molecules; 0.03 eV in the final-state part alone) and 0.18 eV for Si (7%; 6 molecules; 0.11 eV in the final-state part alone). In tests on a few insulators and semiconductors, a line moved by 0.03 eV on average and 0.16 at most with the holes twice as far apart, at the same coverage (21 holes, in PBEsol); by 0.03 eV on average and 0.10 at most with a thicker slab (9 holes, in PBEsol); by 0.01 eV on average and 0.08 at most with a finer k-mesh (15 holes, in PBEsol); by 0.03 eV on average and 0.13 at most with a cutoff of 600 eV and exact projectors (9 holes, in r²SCAN). Between our thin slabs of one compound, the distance of the substrate's own lines from each other varies by up to about 0.4 eV (0.7 in SrTiO₃). No shift of a surface species from a free molecule was checked against measurements, and such a one also has the error of the face's vacuum level. The lines are for this coverage, and include the field of the species in the other cells. In three PBEsol tests outside metals, a quarter of the coverage moved a line by 0.14 to 0.37 eV, or 14 to 27% of the species' change to the vacuum level. A line also depends on its structure: bonds 0.02 Å shorter moved one molecule's Hf 4f by 0.22 eV.", "substrate": {"about": "Its own lines are of a hole on one atom near the clean slab's middle, which is only 4 Å under its outermost atoms, moved by their initial-state shifts to the mean of that element's atoms there.", "binding_energy_eV": {"Si 2p3/2": {"r²SCAN": 108.64, "HSE06": 108.69, "PBEsol": 108.4}, "O 1s": {"r²SCAN": 537.97, "HSE06": 537.95, "PBEsol": 537.94}}, "electronic_permittivity_in_the_slab's_middle_in_r²SCAN": 2.2, "change_of_the_vacuum_level_from_the_clean_face's_in_r²SCAN_eV": -0.16}, "lines": [{"line": "In 3d5/2", "atom": "In1", "which_is": "In in C2H6InO3, bonded to 2 C, and to O of the surface", "atoms_like_it_with_itself": 1, "bond_lengths_ang": {"C": [2.13, 2.17], "surface O": [2.11]}, "height_over_the_clean_face's_outermost_heavy_atom_ang": 1.3, "binding_energy_eV": {"r²SCAN": 450.78, "HSE06": 450.82, "PBEsol": 450.7}, "shifts": [{"from": "free InMe3's In bonded to 3 C", "eV": {"r²SCAN": 0.29, "HSE06": 0.32, "PBEsol": 0.19}, "initial-state_part_in_r²SCAN_eV": 0.97, "final-state_part_in_r²SCAN_eV": -0.68}], "in_r²SCAN": {"bader_charge_without_and_with_the_hole_e": [1.43, 1.82], "species'_gain_of_bader_electrons_with_the_hole": 0.17, "correction_for_the_hole's_images_already_included_eV": 2.18}}, {"line": "O 1s", "atom": "O2", "which_is": "O in C2H6InO3, bonded to H and O", "atoms_like_it_with_itself": 1, "bond_lengths_ang": {"H": [1.02], "O": [1.45]}, "hydrogen_bonds": ["accepted from O, 2.00 Å from the H", "accepted from O, 1.83 Å from the H", "donated to O, 1.55 Å from the H"], "height_over_the_clean_face's_outermost_heavy_atom_ang": 1.0, "binding_energy_eV": {"r²SCAN": 538.78, "HSE06": 538.93, "PBEsol": 538.75}, "shifts": [{"from": "the substrate's own line", "eV": {"r²SCAN": 0.81, "HSE06": 0.98, "PBEsol": 0.8}, "initial-state_part_in_r²SCAN_eV": 1.41, "final-state_part_in_r²SCAN_eV": -0.6}, {"from": "free O3's O bonded to O", "eV": {"r²SCAN": -2.97, "HSE06": -2.82, "PBEsol": -3.03}, "initial-state_part_in_r²SCAN_eV": -1.18, "final-state_part_in_r²SCAN_eV": -1.79}], "in_r²SCAN": {"bader_charge_without_and_with_the_hole_e": [-0.69, -0.43], "species'_gain_of_bader_electrons_with_the_hole": 0.14, "correction_for_the_hole's_images_already_included_eV": 2.19}}, {"line": "C 1s", "atom": "C3", "which_is": "C in C2H6InO3, bonded to 3 H and In", "atoms_like_it_with_itself": 1, "bond_lengths_ang": {"H": [1.09, 1.09, 1.09], "In": [2.13]}, "height_over_the_clean_face's_outermost_heavy_atom_ang": 1.7, "binding_energy_eV": {"r²SCAN": 289.42, "HSE06": 289.48, "PBEsol": 289.5}, "shifts": [{"from": "free InMe3's C bonded to 3 H and In", "eV": {"r²SCAN": 0.07, "HSE06": 0.09, "PBEsol": 0.03}, "initial-state_part_in_r²SCAN_eV": 0.77, "final-state_part_in_r²SCAN_eV": -0.7}], "in_r²SCAN": {"bader_charge_without_and_with_the_hole_e": [-0.36, -1.21], "species'_gain_of_bader_electrons_with_the_hole": 0.11, "correction_for_the_hole's_images_already_included_eV": 2.22}}, {"line": "O 1s", "atom": "O4", "which_is": "O in C2H6InO3, bonded to 2 O", "atoms_like_it_with_itself": 1, "bond_lengths_ang": {"O": [1.44, 1.45]}, "height_over_the_clean_face's_outermost_heavy_atom_ang": 2.2, "doubt": "Its energy was slow to settle, probably as electrons drifted into a level that the hole pulls down. So every functional's value may include some or all of that transfer, and a measured line may be split, or lie higher. ", "binding_energy_eV": {"r²SCAN": 540.25, "HSE06": 540.43, "PBEsol": 540.29}, "shifts": [{"from": "the substrate's own line", "eV": {"r²SCAN": 2.28, "HSE06": 2.48, "PBEsol": 2.35}, "initial-state_part_in_r²SCAN_eV": 3.08, "final-state_part_in_r²SCAN_eV": -0.8}, {"from": "free O3's O bonded to 2 O", "eV": {"r²SCAN": -7.05, "HSE06": -7.09, "PBEsol": -6.96}, "initial-state_part_in_r²SCAN_eV": -4.51, "final-state_part_in_r²SCAN_eV": -2.54}], "in_r²SCAN": {"bader_charge_without_and_with_the_hole_e": [-0.09, -0.02], "species'_gain_of_bader_electrons_with_the_hole": 0.14, "correction_for_the_hole's_images_already_included_eV": 2.22}}, {"line": "O 1s", "atom": "O5", "which_is": "O in C2H6InO3, bonded to C and O", "atoms_like_it_with_itself": 1, "bond_lengths_ang": {"C": [1.43], "O": [1.44]}, "height_over_the_clean_face's_outermost_heavy_atom_ang": 2.6, "binding_energy_eV": {"r²SCAN": 539.16, "HSE06": 539.3, "PBEsol": 539.21}, "shifts": [{"from": "the substrate's own line", "eV": {"r²SCAN": 1.19, "HSE06": 1.35, "PBEsol": 1.27}, "initial-state_part_in_r²SCAN_eV": 1.66, "final-state_part_in_r²SCAN_eV": -0.47}, {"from": "free O3's O bonded to O", "eV": {"r²SCAN": -2.59, "HSE06": -2.46, "PBEsol": -2.56}, "initial-state_part_in_r²SCAN_eV": -0.92, "final-state_part_in_r²SCAN_eV": -1.67}], "in_r²SCAN": {"bader_charge_without_and_with_the_hole_e": [-0.54, -0.3], "species'_gain_of_bader_electrons_with_the_hole": 0.12, "correction_for_the_hole's_images_already_included_eV": 2.24}}, {"line": "C 1s", "atom": "C6", "which_is": "C in C2H6InO3, bonded to 2 H, O and In", "atoms_like_it_with_itself": 1, "bond_lengths_ang": {"H": [1.09, 1.09], "O": [1.43], "In": [2.17]}, "height_over_the_clean_face's_outermost_heavy_atom_ang": 2.2, "binding_energy_eV": {"r²SCAN": 290.78, "HSE06": 290.88, "PBEsol": 290.87}, "shifts": [{"from": "free InMe3's C bonded to 3 H and In", "eV": {"r²SCAN": 1.43, "HSE06": 1.49, "PBEsol": 1.39}, "initial-state_part_in_r²SCAN_eV": 2.16, "final-state_part_in_r²SCAN_eV": -0.73}], "in_r²SCAN": {"bader_charge_without_and_with_the_hole_e": [0.08, -0.63], "species'_gain_of_bader_electrons_with_the_hole": 0.12, "correction_for_the_hole's_images_already_included_eV": 2.24}}, {"line": "O 1s", "atom": "O7", "which_is": "surface O bonded to Si, and to In of the species", "atoms_like_it_with_itself": 1, "bond_lengths_ang": {"Si": [1.59], "species In": [2.11]}, "hydrogen_bonds": ["accepted from O, 1.55 Å from the H"], "height_over_the_clean_face's_outermost_heavy_atom_ang": -0.3, "binding_energy_eV": {"r²SCAN": 536.5, "HSE06": 536.46, "PBEsol": 536.56}, "shifts": [{"from": "the substrate's own line", "eV": {"r²SCAN": -1.47, "HSE06": -1.49, "PBEsol": -1.38}, "initial-state_part_in_r²SCAN_eV": -0.88, "final-state_part_in_r²SCAN_eV": -0.59}], "in_r²SCAN": {"bader_charge_without_and_with_the_hole_e": [-1.5, -0.86], "correction_for_the_hole's_images_already_included_eV": 2.06}}], "agreement_of_the_functionals": {"shifts_whose_sign_they_agree_on": 9, "shifts_whose_sign_they_disagree_on": 0, "other_shifts_within_0.1_eV_of_zero_in_one_or_more": 1, "their_mean_span": "0.14 eV, or 7% of the shifts' mean size"}, "clean_face's_top_atoms'_binding_energies_in_r²SCAN_eV": ["O bonded to H and Si, 0.3 Å deep: 538.52", "O bonded to 2 Si, 1.3 Å deep: 538.13", "O bonded to 2 Si, 1.9 Å deep: 538.04", "O bonded to 2 Si, 2.9 Å deep: 537.98"], "structure": {"about": "In Å, with z along the outward normal. The atoms with lines are numbered, and the rest of the species and the slab's nearest atoms follow.", "cell_ang": [[12.857, 0.0, 0.0], [-2.052, 12.692, 0.0], [0.0, 0.0, 22.0]], "atoms": ["In1 0.00 0.00 0.00", "O2 -2.88 1.74 -0.31", "C3 0.14 -2.09 0.39", "O4 -2.28 1.30 0.93", "O5 -1.32 2.29 1.36", "C6 -0.01 1.98 0.87", "O7 -1.32 0.23 -1.63", "H -0.81 -2.53 0.10", "H 0.32 -2.28 1.44", "H 0.94 -2.54 -0.20", "H 0.65 2.02 1.74", "H 0.28 2.73 0.13", "H -2.36 1.16 -0.97", "Si -1.43 -0.43 -3.08", "H -1.98 3.26 -0.79", "H -4.50 2.76 -0.90", "O 2.69 -2.86 -1.68", "O -1.34 3.92 -1.11", "O 2.10 0.35 -1.29", "O -0.90 0.63 -4.20", "O -0.54 -1.79 -3.17", "O -2.94 -0.90 -3.45", "H 2.52 -0.53 -1.26", "O -4.95 3.31 -1.55", "O -4.27 1.31 -3.15", "H 3.60 -2.95 -1.35", "O -1.68 -4.15 -2.60", "O 1.08 2.01 -3.03", "Si -0.10 2.04 -4.14", "O 0.84 -3.95 -3.29", "Si 2.39 -3.58 -3.12", "Si -1.26 4.44 -2.62"]}, "run_times": ["the ground state of a slab in VASP, in PBEsol and then r²SCAN and then HSE06, with its answer to a field (123 atoms): 1,467 s on 16 vCPUs (AMD EPYC).", "a core hole of a slab in VASP, in PBEsol and then r²SCAN and then HSE06, 7 runs (123 atoms): 570 to 2,259 s each on 16 vCPUs (AMD EPYC, Intel Xeon)."]}